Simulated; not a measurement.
{"formula": "Na2LiLaBr6", "space_group": "R3", "property": "electric field gradients and quadrupole couplings", "method": {"name": "r²SCAN+rVV10", "program": "dft", "known_error": "In our tests on 74 crystals, 83 quadrupole couplings of various elements lay typically 10% from the measured ones, and within 25% four times in five, though small ones can be far off."}, "notes": ["The gradients are for atoms at rest. Vzz is the tensor's principal value of largest size. A coupling is the size of eQVzz/h, for the isotope's tabulated quadrupole moment Q (Stone, IAEA, INDC(NDS)-0833, 2021). A site's number counts its element's sites in the structure's order.", "The remaining notes are on the crystal's structure and ground state.", "The gap of a halide in r²SCAN+rVV10 is typically 25 to 35% too narrow, by our tests."], "caution": "Some of these results are doubtful; see the notes after them.", "structure": {"cell": {"a": 7.257, "c": 19.683}, "sites": [["Na", "3a", 0, 0, 0], ["Na", "3a", 0, 0, 0.4993], ["Li", "3a", 0, 0, 0.1992], ["La", "3a", 0, 0, 0.6948], ["Br", "9b", 0.0271, 0.6874, 0.2663], ["Br", "9b", 0.0378, 0.3614, 0.7712]], "relaxed_in": "r²SCAN+rVV10", "starting_structure": "a calculated one from the Alexandria database"}, "values": {"sites": {"Na1": {"Vzz_1e21_V_per_m2": 0.05, "asymmetry": 0.0, "isotope": "23Na", "quadrupole_coupling_size_MHz": 0.125, "highest_NQR_line_MHz": 0.062}, "Na2": {"Vzz_1e21_V_per_m2": 0.27, "asymmetry": 0.0, "isotope": "23Na", "quadrupole_coupling_size_MHz": 0.678, "highest_NQR_line_MHz": 0.339}, "Li": {"Vzz_1e21_V_per_m2": 0.005, "asymmetry": 0.0, "isotope": "7Li", "quadrupole_coupling_size_MHz": 0.005, "highest_NQR_line_MHz": 0.0025}, "La": {"Vzz_1e21_V_per_m2": 0.4, "asymmetry": 0.0, "isotope": "139La", "quadrupole_coupling_size_MHz": 2.01, "highest_NQR_line_MHz": 0.432}, "Br1": {"Vzz_1e21_V_per_m2": 6.67, "asymmetry": 0.92, "Vzz_axis": "at 23° to its shortest bond (to Li)", "isotope": "79Br", "quadrupole_coupling_size_MHz": 49.8, "highest_NQR_line_MHz": 28.2}, "Br2": {"Vzz_1e21_V_per_m2": 5.6, "asymmetry": 0.87, "Vzz_axis": "towards a neighbouring La", "isotope": "79Br", "quadrupole_coupling_size_MHz": 41.8, "highest_NQR_line_MHz": 23.4}}}, "ground_state": {"method": "r²SCAN+rVV10", "program": "dft", "energy_above_hull_meV_per_atom": 59, "magnetic_order": "none"}, "notes_on_the_results": {"notes": ["By Löwdin's projections, Br1's p orbital along the axis of Vzz holds 1.80 electrons, and the two across it 1.89 each on average; Br2's p orbital along the axis of Vzz holds 1.79 electrons, and the two across it 1.88 each on average. These counts move charge from anions to cations, so they compare only between sites with like neighbours, and to about 0.03 electron. In our tests an imbalance of under 0.2 electron followed the gradient poorly.", "Where the asymmetry is near 1, Vzz's sign and axis say little."]}, "run_times": {"this_property": ["r²SCAN+rVV10 single point with electric field gradients (10 atoms, 5×5×5 k-mesh): 45 s on 4 vCPUs (Intel Xeon).", "r²SCAN+rVV10 single point (10 atoms, 5×5×5 k-mesh): 42 s on 4 vCPUs (Intel Xeon).", "Together these used 5.8 vCPU-minutes."]}}